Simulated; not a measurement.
{"material": "amorphous SiO₂/largely crystalline HfO₂ with an oxide layer of 75% Dy and 25% Ti", "family": "dipole layers between amorphous silica and largely crystalline hafnia", "design": {"dopant": "Dy", "codopant": "Ti", "share": 25}, "added_cations_1e14_per_cm2": {"Dy": 5.44, "Ti": 1.81}, "method": "Learned potentials made this structure. NEP89 quenched the two films, and PET-MAD relaxed them, and then, with every mass set to 25 u, melted the middle of the stack at 5000 K, held it at 3200 K for 4.5 ps, cooled it to 1400 K in 9 ps and then to 100 K, and relaxed it. r²SCAN in our DFT code at 500 eV (PAW, Γ point, dipole correction) then relaxed it for up to 12 steps, towards 0.12 eV/Å. Atoms tagged 0 stayed where the potentials put them, and those tagged 2 moved as one body. The undoped stacks' and crystalline oxides' values were calculated beforehand in our DFT code, with the same PAW files. A threshold shift is the vacuum step of a blank, which is the same stack with a layer of HfO₂, less this stack's. The learned potential is poor for open 4f shells, so it melted Y in place of Dy, and only the DFT relaxation tells the two apart. There Dy is trivalent, with its 4f electrons held in the core, so their levels are left out of the gap.", "check_against_measurements": "This method missed its check: for six elements, differences between mean shifts were 0.32 V off, where 0.25 was allowed and predicting no change gives 0.44. That supports a large change's direction, and not its size. The other quantities are unchecked. Measured with Dy alone, in other stacks: about −0.25 V from a 1 nm cap, of which an unknown share reached the interface (Van Elshocht et al., Journal of Vacuum Science and Technology B 27, 209, 2009). Measured with Ti alone, in other stacks: about +0.25 V for 1 nm of its oxide (Maeng et al., Applied Physics Letters 96, 082905, 2010).", "limits": "There is no silicon channel, gate metal or fixed charge, and the layer was put at the interface by hand. The potentials have no explicit long-range electrostatics. PET-MAD's energies favour large dipoles more than r²SCAN's do, so it probably exaggerates differences between layers. The slab's free faces can set its gap. The melt's height is fixed by an assumed volume for each oxide, which the added thickness mostly repeats.", "note": "This is one small glass. Its step scatters from glass to glass by 0.6 to 1.2 V, depending on the layer, so only the mean of many is a prediction. A state's shares are as our DFT code divides it among the atoms, and another division would give other shares.", "caution": "Some of these results are doubtful; see the notes after them.", "zero_of_the_shifts": "The blank only adds HfO₂ to HfO₂, which should shift nothing, yet its vacuum step lies 0.26 ± 0.05 V from that of the stack with no layer, for an unknown cause. So the zero of these shifts is unsure by about that much, and those from the blank were mostly more negative than the measured ones. This layer's mean shift is negative from the blank and positive from the stack with no layer, so the calculation doesn't show which way it moves a threshold.", "threshold_shift_of_all_cells_V": {"mean": -0.188, "standard_error": 0.069, "cells": 127, "mean_from_the_stack_with_no_layer": 0.077}, "r2SCAN": {"vacuum_step_hafnia_less_silica_eV": -1.863, "slab_gap_eV": 2.956, "highest_filled_state_shares": {"Si": 0.02, "O": 0.95, "Hf": 0.01, "Dy": 0.02, "Ti": 0.0}, "lowest_empty_state_shares": {"Si": 0.0, "O": 0.23, "Hf": 0.01, "Dy": 0.02, "Ti": 0.74}, "threshold_shift_V": 0.262, "largest_force_left_eV_per_angstrom": 0.111, "dopants": {"Dy": {"effective_coordination_number": 5.45, "oxygen_bond_angstrom": 2.284, "share_of_its_oxygens_on_Si": 0.43, "share_of_its_oxygens_on_Hf": 0.57}, "Ti": {"effective_coordination_number": 4.98, "oxygen_bond_angstrom": 1.914, "share_of_its_oxygens_on_Si": 0.22, "share_of_its_oxygens_on_Hf": 0.67}}, "Si_O_Si_bridges": 41, "oxygens_on_one_Si": 15, "O_O_bonds": 0}, "structure_from_the_learned_potentials": {"cell_angstrom": [10.5, 10.5, 29.0], "elements": "Si Si Si Si O Si O O O O O O O O Si O Si O O O O Si Si O Si O Si Si O Si O Si O O Si O O Si Si O Si O O O Si O Si O O O O O O O O Si O O O Si O O O O O O Si O O O Si O O O O Hf Hf Hf O O Hf O Hf O Hf O O Hf O O Hf Hf O O Hf Hf O O Hf Hf O O O O Hf O O Hf O Hf O O Hf O O O O O O O Hf O O O O Hf Hf O O O O O Hf Hf O O O O O O O O Hf Hf O Dy Dy O O Ti O O O Dy Dy O Ti Dy O O Dy O O O O", "tags": "101101010100101010011001100100000010100100011100110111110010110101011110122222222111122111122121111111221112212121212212111211212211122212122222111111111111111111111", "positions_angstrom": [[5.709, 0.504, 11.538], [0.029, 0.477, 6.382], [3.788, 2.844, 12.162], [1.834, 0.394, 9.992], [0.359, 4.674, 5.742], [8.004, 2.732, 11.628], [9.82, 3.483, 7.765], [0.021, 10.153, 14.071], [0.684, 6.24, 7.952], [6.948, 1.474, 11.486], [0.181, 1.954, 5.73], [3.672, 9.9, 8.034], [0.716, 9.853, 9.483], [10.15, 7.222, 5.754], [4.33, 4.145, 9.562], [7.643, 7.976, 5.831], [10.279, 6.176, 9.353], [6.54, 6.491, 7.63], [8.519, 3.264, 5.462], [5.486, 10.42, 10.025], [0.805, 7.684, 13.367], [5.299, 6.483, 8.641], [2.772, 0.63, 7.432], [4.224, 3.647, 13.47], [6.597, 1.573, 16.144], [7.267, 3.893, 7.684], [9.726, 9.904, 8.903], [1.954, 4.899, 11.07], [4.418, 3.445, 8.133], [9.18, 8.419, 6.258], [9.658, 9.838, 5.582], [4.358, 3.107, 6.563], [4.987, 6.878, 5.551], [2.139, 1.494, 8.66], [8.69, 8.318, 10.924], [1.559, 10.446, 6.59], [5.749, 9.755, 12.597], [0.732, 6.16, 6.322], [6.57, 6.749, 6.041], [4.895, 7.92, 9.467], [3.713, 6.039, 6.214], [9.44, 8.628, 7.877], [3.912, 6.239, 7.818], [4.604, 3.18, 10.793], [4.306, 9.468, 9.452], [2.23, 3.512, 11.948], [8.556, 4.02, 8.639], [9.779, 0.637, 7.826], [4.327, 1.26, 12.187], [9.944, 7.491, 10.24], [2.232, 6.563, 5.821], [9.387, 2.086, 12.166], [5.437, 5.348, 9.764], [9.126, 8.752, 12.413], [8.266, 3.283, 10.064], [10.024, 8.64, 13.738], [7.074, 5.351, 5.391], [8.817, 5.601, 8.962], [7.318, 3.758, 12.684], [9.993, 3.36, 6.153], [2.474, 6.153, 11.978], [1.409, 1.098, 11.335], [3.708, 4.437, 5.866], [0.054, 2.621, 14.628], [3.584, 1.677, 6.474], [7.13, 3.202, 16.272], [7.146, 3.866, 6.059], [2.874, 4.783, 9.758], [3.048, 9.839, 10.407], [8.64, 9.746, 10.069], [2.34, 7.182, 13.254], [5.812, 2.971, 5.829], [0.802, 0.164, 19.938], [0.849, 6.632, 23.556], [7.853, 6.632, 23.549], [4.352, 0.013, 22.079], [6.102, 2.678, 23.179], [7.852, 0.015, 22.08], [6.102, 4.148, 21.786], [9.604, 6.676, 21.593], [9.601, 2.677, 23.186], [2.96, 7.882, 17.554], [4.489, 9.383, 17.813], [9.43, 8.007, 17.633], [2.695, 6.869, 19.506], [6.103, 6.676, 21.593], [9.603, 4.148, 21.795], [4.536, 4.386, 18.141], [4.368, 8.109, 19.583], [4.325, 5.525, 19.929], [9.691, 2.0, 16.291], [7.852, 5.263, 22.076], [7.848, 3.825, 23.606], [7.916, 8.105, 19.936], [0.852, 5.265, 22.082], [7.745, 4.634, 17.855], [3.938, 2.722, 19.092], [0.92, 7.942, 19.456], [0.474, 1.34, 13.095], [2.561, 1.352, 19.439], [0.925, 5.452, 19.979], [8.05, 5.881, 16.157], [2.599, 1.428, 21.596], [2.601, 9.401, 21.795], [9.772, 1.451, 19.455], [5.549, 1.508, 14.937], [8.053, 0.893, 15.893], [0.85, 0.015, 22.082], [6.104, 1.425, 21.596], [6.224, 7.146, 19.488], [2.598, 6.679, 21.598], [0.93, 7.887, 16.044], [4.352, 5.264, 22.077], [2.744, 0.112, 17.86], [4.354, 6.63, 23.552], [9.05, 7.952, 14.889], [9.601, 9.4, 21.79], [4.353, 3.823, 23.604], [4.421, 0.285, 19.889], [6.103, 9.397, 21.789], [5.983, 1.59, 19.446], [7.844, 0.844, 19.806], [9.266, 3.058, 18.043], [0.851, 1.382, 23.557], [10.147, 0.596, 17.627], [9.52, 7.044, 19.552], [2.602, 2.677, 23.182], [1.276, 2.84, 16.928], [7.85, 9.074, 23.607], [0.849, 9.075, 23.607], [0.715, 5.419, 16.237], [2.584, 5.401, 17.956], [0.756, 4.285, 18.243], [2.601, 7.927, 23.183], [4.352, 9.072, 23.606], [0.852, 3.825, 23.609], [6.004, 6.566, 14.09], [7.852, 1.382, 23.556], [4.223, 4.056, 16.217], [4.351, 1.381, 23.551], [2.602, 4.15, 21.793], [9.601, 1.428, 21.599], [6.102, 7.926, 23.179], [9.601, 7.926, 23.179], [3.458, 8.328, 13.113], [2.403, 3.368, 15.098], [0.915, 9.312, 17.778], [5.877, 0.907, 17.519], [6.353, 3.428, 18.807], [9.738, 6.776, 16.345], [2.405, 1.454, 14.051], [0.489, 5.166, 10.455], [6.019, 5.815, 17.82], [6.101, 4.253, 14.397], [5.54, 7.564, 12.215], [6.266, 8.411, 17.85], [2.178, 6.62, 16.288], [4.113, 10.453, 14.124], [0.936, 2.707, 19.562], [7.289, 7.58, 11.011], [6.752, 7.79, 15.758], [4.825, 9.183, 15.825], [7.82, 5.535, 19.814], [2.721, 6.252, 14.585], [9.63, 5.57, 18.079]]}, "structure_after_r2SCAN": {"cell_angstrom": [10.5, 10.5, 29.0], "elements": "Si Si Si Si O Si O O O O O O O O Si O Si O O O O Si Si O Si O Si Si O Si O Si O O Si O O Si Si O Si O O O Si O Si O O O O O O O O Si O O O Si O O O O O O Si O O O Si O O O O Hf Hf Hf O O Hf O Hf O Hf O O Hf O O Hf Hf O O Hf Hf O O Hf Hf O O O O Hf O O Hf O Hf O O Hf O O O O O O O Hf O O O O Hf Hf O O O O O Hf Hf O O O O O O O O Hf Hf O Dy Dy O O Ti O O O Dy Dy O Ti Dy O O Dy O O O O", "tags": "101101010100101010011001100100000010100100011100110111110010110101011110122222222111122111122121111111221112212121212212111211212211122212122222111111111111111111111", "positions_angstrom": [[5.915, 0.449, 11.459], [0.029, 0.477, 6.382], [3.706, 2.681, 12.273], [1.912, 0.449, 9.98], [0.359, 4.674, 5.742], [8.138, 2.69, 11.536], [9.82, 3.483, 7.765], [0.397, 10.365, 13.828], [0.684, 6.24, 7.952], [7.172, 1.389, 11.378], [0.181, 1.954, 5.73], [3.672, 9.9, 8.034], [0.636, 10.011, 9.678], [10.15, 7.222, 5.754], [4.232, 4.1, 9.579], [7.643, 7.976, 5.831], [10.276, 6.2, 9.346], [6.54, 6.491, 7.63], [8.519, 3.264, 5.462], [5.545, 10.381, 9.974], [0.985, 7.828, 13.202], [5.299, 6.483, 8.641], [2.772, 0.63, 7.432], [4.434, 3.779, 13.259], [7.058, 1.699, 15.906], [7.267, 3.893, 7.684], [9.726, 9.904, 8.903], [1.964, 5.028, 11.074], [4.418, 3.445, 8.133], [9.18, 8.419, 6.258], [9.658, 9.838, 5.582], [4.358, 3.107, 6.563], [4.987, 6.878, 5.551], [2.139, 1.494, 8.66], [8.756, 8.369, 10.906], [1.559, 10.446, 6.59], [6.004, 9.707, 12.537], [0.732, 6.16, 6.322], [6.57, 6.749, 6.041], [4.932, 7.914, 9.474], [3.713, 6.039, 6.214], [9.44, 8.628, 7.877], [3.912, 6.239, 7.818], [4.306, 3.037, 10.752], [4.329, 9.459, 9.441], [2.149, 3.798, 12.157], [8.556, 4.02, 8.639], [9.779, 0.637, 7.826], [4.642, 1.22, 12.164], [9.987, 7.561, 10.181], [2.232, 6.563, 5.821], [9.578, 2.096, 11.994], [5.356, 5.318, 9.771], [9.279, 8.934, 12.328], [8.322, 3.246, 10.01], [10.281, 8.873, 13.572], [7.074, 5.351, 5.391], [8.817, 5.601, 8.962], [7.522, 3.728, 12.583], [9.993, 3.36, 6.153], [2.631, 6.387, 11.749], [1.82, 1.376, 11.256], [3.708, 4.437, 5.866], [0.388, 2.864, 14.43], [3.584, 1.677, 6.474], [7.623, 3.313, 16.055], [7.146, 3.866, 6.059], [2.78, 4.769, 9.717], [3.057, 9.812, 10.381], [8.568, 9.738, 10.0], [2.519, 7.362, 13.056], [5.812, 2.971, 5.829], [1.321, 0.338, 19.673], [1.375, 6.8, 23.304], [8.378, 6.8, 23.297], [4.878, 0.181, 21.827], [6.627, 2.846, 22.927], [8.377, 0.183, 21.828], [6.627, 4.316, 21.534], [10.13, 6.845, 21.342], [10.126, 2.846, 22.934], [3.438, 8.079, 17.345], [4.996, 9.56, 17.633], [9.958, 8.215, 17.45], [3.184, 7.054, 19.272], [6.629, 6.844, 21.342], [10.128, 4.317, 21.543], [5.002, 4.581, 17.877], [4.864, 8.29, 19.374], [4.842, 5.702, 19.666], [10.047, 2.201, 16.084], [8.378, 5.431, 21.824], [8.373, 3.994, 23.354], [8.408, 8.262, 19.713], [1.378, 5.433, 21.83], [8.234, 4.813, 17.616], [4.432, 2.9, 18.798], [1.428, 8.131, 19.246], [0.708, 1.619, 12.894], [3.082, 1.531, 19.187], [1.44, 5.627, 19.743], [8.572, 6.051, 15.945], [3.124, 1.597, 21.345], [3.126, 9.569, 21.543], [10.29, 1.637, 19.208], [5.933, 1.677, 14.77], [8.499, 1.01, 15.61], [1.375, 0.184, 21.83], [6.629, 1.594, 21.344], [6.716, 7.307, 19.246], [3.124, 6.848, 21.346], [1.422, 8.101, 15.812], [4.877, 5.432, 21.826], [3.25, 0.307, 17.597], [4.879, 6.798, 23.3], [9.397, 8.221, 14.802], [10.126, 9.568, 21.538], [4.878, 3.991, 23.353], [4.938, 0.467, 19.634], [6.628, 9.566, 21.538], [6.502, 1.782, 19.199], [8.36, 1.042, 19.558], [9.732, 3.248, 17.86], [1.377, 1.551, 23.305], [10.626, 0.799, 17.376], [10.024, 7.229, 19.319], [3.127, 2.845, 22.93], [1.696, 3.074, 16.635], [8.376, 9.242, 23.355], [1.374, 9.243, 23.355], [1.19, 5.631, 16.013], [3.054, 5.607, 17.726], [1.245, 4.468, 17.998], [3.126, 8.096, 22.931], [4.878, 9.24, 23.354], [1.378, 3.994, 23.357], [6.246, 6.588, 13.993], [8.378, 1.551, 23.304], [4.568, 4.333, 15.964], [4.876, 1.549, 23.299], [3.127, 4.318, 21.541], [10.127, 1.597, 21.348], [6.628, 8.094, 22.927], [10.126, 8.095, 22.928], [3.632, 8.517, 13.036], [2.629, 3.863, 14.758], [1.411, 9.513, 17.575], [6.387, 1.045, 17.303], [6.83, 3.62, 18.555], [10.204, 6.996, 16.143], [2.826, 1.874, 13.598], [0.47, 5.269, 10.515], [6.502, 6.004, 17.52], [6.274, 4.273, 14.226], [5.632, 7.53, 12.156], [6.762, 8.584, 17.644], [2.657, 6.83, 16.069], [4.468, 10.542, 14.034], [1.46, 2.882, 19.298], [7.418, 7.54, 11.068], [7.132, 7.821, 15.562], [5.283, 9.294, 15.645], [8.31, 5.702, 19.56], [2.989, 6.354, 14.31], [10.125, 5.763, 17.85]]}, "notes_on_the_results": {"known_limit": "Where our DFT code holds a lanthanide's 4f shell in the core, it uses pslibrary's PAW files with an added f projector. That projector was set by agreement with VASP, so a repeat in VASP isn't wholly independent. "}, "run_times": ["melt and quench of 2 cells with the learned potential PET-MAD, 64 runs (165 atoms): 1,990 to 5,839 s each on 4 vCPUs (AMD EPYC, Intel Xeon).", "r²SCAN relaxation in our DFT code, 128 runs (165 atoms): 114 to 1,464 s each on 16 vCPUs (AMD EPYC, Intel Xeon).", "HSE06 single point in our DFT code, 4 runs (165 atoms): 517 to 882 s each on 16 vCPUs (AMD EPYC)."]}